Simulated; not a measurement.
{"molecule": "CrCl3", "what": "How chromium trichloride ionises, takes up an electron and breaks into ions, in the gas", "formula": "Cl3Cr", "about": "Each species is calculated as one molecule in vacuum, in its lowest form found. Molecules are chosen to fill series, and some have never been made.", "series": ["The ions of MCl3, in the gas", "The ions of CrX3, in the gas", "The ions of CrClₙ, in the gas", "Ions by the loss of Cl from MCl3, in the gas", "Ions by the loss of X from CrX3, in the gas", "Ions by the loss of Cl from CrClₙ, in the gas"], "method": {"program": "PySCF 2.15.1, with density fitting. Our own code converges most of its orbitals, by direct minimisation, moves the atoms, and does some of its sums in a faster order.", "structures": "Relaxed in ωB97X-D3(BJ) and def2-TZVP (def2-SVP on C and H past 12 atoms), with core potentials beyond Kr, and with diffuse s and p functions for an anion. Differences of its forces gave the harmonic vibrations. Hirshfeld's charges and spins rest on spherical, spin-restricted Hartree–Fock atoms in their ground configurations, with fractional fillings.", "search": "A neutral's shapes, conformers and spins were searched with the learned potential OrbMol-v2, and then with DFT. Each ion was relaxed in its likely spins, first in def2-SVP, from the neutral's structure, from forms that the potential proposed and, with up to 8 atoms, from stretched and bent ones. It's the lowest form that any start reached, even if its bonds changed. Other isomers weren't searched for, and may lie lower.", "energies": "Differences of single points on those structures, with all electrons and scalar relativity (X2C), in x2c-TZVPPall with diffuse s, p and d functions (on H, x2c-TZVPall with a diffuse s). Each electronic state is the lowest found in ωB97X-D3(BJ), and the other methods start from it. Open shells are unrestricted, and so is a singlet where that was found to lower it. The main method is ωB97M-V, whose VV10 term is added after convergence, and B2GP-PLYP is a double hybrid. Each species has the spin that is lowest in ωB97M-V, unless all three other functionals put another lower. PBE0, and r²SCAN more so, tend to spread a hole or an extra electron too widely, which makes such ions too stable. An anion counts only if it holds its electron, in ωB97M-V and at its own structure, since the energy of one that doesn't depends on the basis.", "CCSD(T)": "On BHandHLYP's determinant of the same state, in x2c-QZVPPall with diffuse s to f functions (on H, x2c-TZVPPall with diffuse s and p). The empty orbitals are cut to the natural ones with fillings over about 10⁻⁴, and MP2 adds the rest. The valence is correlated, with the outer core of groups 1 to 12 and the filled d shell of groups 13 and 14. It isn't extrapolated to a complete basis.", "shared_terms": "Every method's value includes the same spin–orbit shift, from two-component X2C with Boettger's screening, in a split-valence basis, with 30% exact and 70% non-collinear Slater exchange, whose spin part is scaled where a transition metal's spin would otherwise change. In tests that scaling itself lowered a state by up to 0.14 eV (2% of an ionisation energy), and which states had it isn't recorded. The shift can also miss much of a degenerate level's lowering, which matters most in small radicals of heavy metals. Adiabatic values and thresholds are for 0 K, with the same unscaled zero-point energies. Vertical ones have none. An affinity is positive where the anion lies below the neutral.", "neutrals_whose_search_was_refined_in_PBE0-D3(BJ)_in_dft": ["CrCl3", "CrCl2"]}, "checks_against_measurements": ["On 24 measured vertical ionisation energies of transition metals' compounds (d⁰ and d¹⁰ halides and oxides, metallocenes and two carbonyls), ωB97M-V is off by a mean of 0.22 eV (2.3%), which passes the limit of 5% that was set beforehand, as do its trends. It had no case like this one, so this counts as unchecked.", "On 23 measured adiabatic ionisation energies of transition metals' compounds (small oxides, carbonyls, Cp compounds and three monofluorides), ωB97M-V is off by a mean of 0.22 eV (2.9%), which passes the limit of 5% that was set beforehand, as do its trends. It had no case like this one, so this counts as unchecked.", "On 36 measured adiabatic electron affinities of transition metals' compounds (mostly oxides and carbonyls, with only two halides), ωB97M-V is off by a mean of 0.20 eV (9.8%), which passes the limit of 12% that was set beforehand, as do its trends. It had no case like this one, so this counts as unchecked.", "On 14 measured vertical detachment energies (two thirds of them of metal halides' closed-shell anions), ωB97M-V is off by a mean of 0.13 eV (2.7%), but that is too few to judge. It gave no value for 1 more. Its mean signed error is -2.0%, and its largest is 0.22 eV. Its differences between related molecules are 17% off, and 5 of the 5 that are clearly not zero have the right sign. The other methods' mean errors are PBE0-D3(BJ) 11.1% on 14, r²SCAN-D4 15.0% on 14, B2GP-PLYP-D3(BJ) 5.4% on 14, CCSD(T) 1.2% on 14.", "On 16 measured thresholds of dissociative ionisation (of halomethanes, three hydrides and three carbonyls), ωB97M-V is off by a mean of 0.25 eV (2.1%), which passes the limit of 3% that was set beforehand, as do its trends. It had no case like this one, so this counts as unchecked.", "Vertical affinities and the other thresholds have no check of their own."], "check_of_the_search": "120 of these molecules, of up to 25 atoms, were drawn at random and calculated again from other starts, with twice the search. Of 63 main-group ones, 59 kept their ionisation energies and adiabatic affinity within 0.05 eV (about 0.5% of an ionisation energy), and in 1 a value changed by over 0.2 eV or only one search found the ion. Of 57 with a transition metal, 54 kept their ionisation energies and adiabatic affinity within 0.05 eV (about 0.5% of an ionisation energy), and in none a value changed by over 0.2 eV or only one search found the ion.", "check_in_a_second_code": "Psi4 1.11 repeated ωB97M-V's single points for 56 small molecules drawn at random, from its own first guess and with no search for the electronic state. Of 99 adiabatic ionisation energies and affinities, 88 agree within 0.02 eV (about 0.2% of an ionisation energy, or 1% of an affinity), and 9 differ by over 0.1 eV. In 8 of those Psi4's total energies are the higher, as they would be if it stopped in a higher state. The median difference is 0.3 meV. ", "doubts": ["Some of these results are doubtful; see the notes after them."], "ionisation": {"vertical_ionisation_energy": {"eV": {"ωB97M-V": 10.69, "PBE0-D3(BJ)": 10.44, "r²SCAN-D4": 9.88, "B2GP-PLYP-D3(BJ)": 10.98, "CCSD(T)": 10.32}, "agreement": "They agree on its sign, and span 1.10 eV (10% of ωB97M-V's).", "of_which_eV": {"spin–orbit": 0.0}}, "adiabatic_ionisation_energy": {"eV": {"ωB97M-V": 10.45, "PBE0-D3(BJ)": 10.24, "r²SCAN-D4": 9.75, "B2GP-PLYP-D3(BJ)": 9.86, "CCSD(T)": 10.05}, "agreement": "They agree on its sign, and span 0.70 eV (7% of ωB97M-V's).", "of_which_eV": {"zero-point": 0.01, "spin–orbit": 0.0}}, "the_ion's_relaxation_from_the_neutral's_structure_in_ωB97M-V_eV": -0.25, "the_orbital_that_is_emptied_in_ωB97M-V": {"percent_on": {"Cr 3d": 56, "Cl 3p": 41}, "rms_radius_Å": 1.5, "without_that_electron_it_is_a": "triplet"}}, "attachment": {"vertical_electron_affinity": {"eV": {"ωB97M-V": 3.11, "PBE0-D3(BJ)": 2.94, "r²SCAN-D4": 2.68, "B2GP-PLYP-D3(BJ)": 3.02, "CCSD(T)": 3.06}, "agreement": "They agree on its sign, and span 0.43 eV (14% of ωB97M-V's).", "of_which_eV": {"spin–orbit": 0.0}}, "adiabatic_electron_affinity": {"eV": {"ωB97M-V": 3.85, "PBE0-D3(BJ)": 3.6, "r²SCAN-D4": 3.29, "B2GP-PLYP-D3(BJ)": 3.74, "CCSD(T)": 3.7}, "agreement": "They agree on its sign, and span 0.56 eV (15% of ωB97M-V's).", "of_which_eV": {"zero-point": 0.02, "spin–orbit": 0.0}}, "anion's_vertical_detachment_energy": {"eV": {"ωB97M-V": 4.5, "PBE0-D3(BJ)": 4.22, "r²SCAN-D4": 3.87, "B2GP-PLYP-D3(BJ)": 4.34, "CCSD(T)": 4.4}, "agreement": "They agree on its sign, and span 0.63 eV (14% of ωB97M-V's).", "of_which_eV": {"spin–orbit": 0.0}}, "the_ion's_relaxation_from_the_neutral's_structure_in_ωB97M-V_eV": -0.71, "the_extra_electron's_orbital_in_the_relaxed_anion_in_ωB97M-V": {"percent_on": {"Cr 3d": 59, "Cl 3p": 37}, "rms_radius_Å": 1.6, "without_that_electron_it_is_a": "quartet"}}, "breaking": {"a_threshold_is": "The least energy that an electron has to bring, for two parts at rest in their lowest forms. An ion can appear later than that, since no barrier or rate of breaking is calculated, and attachment happens only at the molecule's resonances, which aren't calculated either. A negative threshold means that the step gives out energy. To break a bond into neutrals or an ion pair, an electron usually has to excite the molecule first, which can take several eV more than the energy given. Only the breaks that are listed were calculated, and another, such as one within a ligand or the loss of H2 or HX, may need less.", "breaks": [{"parts": [{"species": "CrCl2", "name": "chromium dichloride", "spins": {"CrCl2": "quintet", "CrCl2⁺": "quartet", "CrCl2⁻": "sextet"}, "in_ωB97M-V_eV": {"adiabatic ionisation energy": 9.81, "adiabatic electron affinity": 2.53}}, {"species": "Cl", "name": "chlorine atom", "spins": {"Cl": "doublet", "Cl⁺": "triplet", "Cl⁻": "singlet"}, "in_ωB97M-V_eV": {"adiabatic ionisation energy": 12.99, "adiabatic electron affinity": 3.59}}], "thresholds": [{"bond dissociation energy at 0 K": "CrCl3 → CrCl2 + Cl", "eV": {"ωB97M-V": 2.83, "PBE0-D3(BJ)": 2.95, "r²SCAN-D4": 3.29, "B2GP-PLYP-D3(BJ)": 2.87, "CCSD(T)": 2.93}, "agreement": "They agree on its sign, and span 0.46 eV (16% of ωB97M-V's).", "of_which_eV": {"zero-point": -0.05, "spin–orbit": -0.04}}, {"dissociative ionisation": "e⁻ + CrCl3 → CrCl2⁺ + Cl + 2 e⁻", "eV": {"ωB97M-V": 12.64, "PBE0-D3(BJ)": 12.62, "r²SCAN-D4": 12.62, "B2GP-PLYP-D3(BJ)": 12.52, "CCSD(T)": 12.58}, "agreement": "They agree on its sign, and span 0.12 eV (1% of ωB97M-V's).", "of_which_eV": {"zero-point": -0.03, "spin–orbit": -0.04}, "dissociation_energy_of_CrCl3⁺_into_these_in_ωB97M-V_eV": 2.19}, {"dissociative ionisation": "e⁻ + CrCl3 → CrCl2 + Cl⁺ + 2 e⁻", "eV": {"ωB97M-V": 15.81, "PBE0-D3(BJ)": 15.93, "r²SCAN-D4": 16.32, "B2GP-PLYP-D3(BJ)": 15.75, "CCSD(T)": 15.83}, "agreement": "They agree on its sign, and span 0.57 eV (4% of ωB97M-V's).", "of_which_eV": {"zero-point": -0.05, "spin–orbit": -0.01}, "dissociation_energy_of_CrCl3⁺_into_these_in_ωB97M-V_eV": 5.36}, {"dissociative attachment": "e⁻ + CrCl3 → CrCl2⁻ + Cl", "eV": {"ωB97M-V": 0.29, "PBE0-D3(BJ)": 0.37, "r²SCAN-D4": 0.74, "B2GP-PLYP-D3(BJ)": 0.27, "CCSD(T)": 0.44}, "agreement": "They agree on its sign, and span 0.47 eV (162% of ωB97M-V's).", "of_which_eV": {"zero-point": -0.06, "spin–orbit": -0.04}, "dissociation_energy_of_CrCl3⁻_into_these_in_ωB97M-V_eV": 4.14}, {"dissociative attachment": "e⁻ + CrCl3 → CrCl2 + Cl⁻", "eV": {"ωB97M-V": -0.76, "PBE0-D3(BJ)": -0.57, "r²SCAN-D4": -0.28, "B2GP-PLYP-D3(BJ)": -0.64, "CCSD(T)": -0.59}, "agreement": "They agree on its sign, and span 0.48 eV (63% of ωB97M-V's).", "of_which_eV": {"zero-point": -0.05, "spin–orbit": 0.0}, "dissociation_energy_of_CrCl3⁻_into_these_in_ωB97M-V_eV": 3.09}, {"ion pair": "e⁻ + CrCl3 → CrCl2⁺ + Cl⁻ + e⁻", "eV": {"ωB97M-V": 9.05, "PBE0-D3(BJ)": 9.1, "r²SCAN-D4": 9.05, "B2GP-PLYP-D3(BJ)": 9.01, "CCSD(T)": 9.06}, "agreement": "They agree on its sign, and span 0.09 eV (1% of ωB97M-V's).", "of_which_eV": {"zero-point": -0.03, "spin–orbit": 0.0}}]}], "notes": ["In ωB97M-V the lowest dissociative ionisation here is e⁻ + CrCl3 → CrCl2⁺ + Cl + 2 e⁻, at 12.64 eV. It's the lowest in the other methods too.", "In ωB97M-V the lowest dissociative attachment here is e⁻ + CrCl3 → CrCl2 + Cl⁻, at -0.76 eV. It's the lowest in the other methods too."]}, "structures": [{"species": "CrCl3", "spin": "quartet", "⟨S²⟩_in_ωB97M-V": 3.81, "spins_relaxed": ["doublet", "quartet"], "in_ωB97X-D3(BJ)": {"parts": [{"part": "Cr", "count": 1, "Hirshfeld_charge_e": 0.56, "Hirshfeld_spin": 2.94}, {"part": "Cl", "count": 3, "distances_Å": {"Cr–Cl": 2.119}, "Hirshfeld_charge_e": -0.19, "Hirshfeld_spin": 0.02}], "angles_degrees": {"Cl–Cr–Cl": [119]}, "zero_point_energy_eV": 0.105, "harmonic_wavenumbers_cm⁻¹": "70 107 108 387 511 511", "atoms_Å": "Cr 0.000 0.000 0.000; Cl 0.553 -2.043 -0.091; Cl -1.827 0.608 -0.885; Cl 1.503 1.451 0.351"}}, {"species": "CrCl3⁺", "spin": "triplet", "⟨S²⟩_in_ωB97M-V": 2.09, "spins_relaxed": ["singlet", "triplet", "quintet"], "electronic_energies_of_other_low_spins_over_this_one_eV": {"singlet": {"ωB97M-V": 0.44, "PBE0-D3(BJ)": 0.47, "r²SCAN-D4": 0.39, "B2GP-PLYP-D3(BJ)": 0.32, "note": "This is a mixture of spins (⟨S²⟩ is 0.89 in ωB97M-V), so the pure singlet's gap may differ much. It's probably about twice as large."}, "quintet": {"ωB97M-V": 0.62, "PBE0-D3(BJ)": 0.7, "r²SCAN-D4": 1.1, "B2GP-PLYP-D3(BJ)": 1.19}}, "starts_relaxed": {"by the learned potential": 54, "by DFT": 21}, "in_ωB97X-D3(BJ)": {"parts": [{"part": "Cr", "count": 1, "Hirshfeld_charge_e": 0.75, "Hirshfeld_spin": 2.13}, {"part": "Cl", "count": 2, "distances_Å": {"Cr–Cl": 2.035}, "Hirshfeld_charge_e": 0.07, "Hirshfeld_spin": 0.0}, {"part": "Cl", "count": 1, "distances_Å": {"Cr–Cl": 2.021}, "Hirshfeld_charge_e": 0.12, "Hirshfeld_spin": -0.13}], "angles_degrees": {"Cl–Cr–Cl": [114, 122, 123]}, "zero_point_energy_eV": 0.112, "harmonic_wavenumbers_cm⁻¹": "25 66 137 441 531 615", "atoms_Å": "Cr 0.000 0.000 0.000; Cl 0.408 -1.993 -0.045; Cl -1.825 0.487 -0.758; Cl 1.411 1.387 0.415"}}, {"species": "CrCl3⁻", "spin": "quintet", "⟨S²⟩_in_ωB97M-V": 6.01, "spins_relaxed": ["singlet", "triplet", "quintet"], "starts_relaxed": {"by the learned potential": 26, "by DFT": 10}, "in_ωB97X-D3(BJ)": {"parts": [{"part": "Cr", "count": 1, "Hirshfeld_charge_e": 0.33, "Hirshfeld_spin": 3.77}, {"part": "Cl", "count": 2, "distances_Å": {"Cr–Cl": 2.293}, "Hirshfeld_charge_e": -0.45, "Hirshfeld_spin": 0.08}, {"part": "Cl", "count": 1, "distances_Å": {"Cr–Cl": 2.267}, "Hirshfeld_charge_e": -0.44, "Hirshfeld_spin": 0.08}], "angles_degrees": {"Cl–Cr–Cl": [111, 112, 137]}, "zero_point_energy_eV": 0.081, "harmonic_wavenumbers_cm⁻¹": "58 90 115 287 377 382", "atoms_Å": "Cr 0.000 0.000 0.000; Cl -1.391 0.041 -1.822; Cl 2.237 0.280 0.411; Cl -1.140 -0.417 1.914"}}], "notes_on_the_results": {"doubts": ["ωB97M-V is 0.40 eV from CCSD(T) for the adiabatic ionisation energy (and over 0.35 eV for the vertical ionisation energy), so the main value is unsure.", "CCSD(T) is unsure, since its triples move it by 0.86 eV for the adiabatic ionisation energy (and over 0.6 eV for the vertical ionisation energy and 1 threshold).", "In the reference determinant of B2GP-PLYP-D3(BJ), CrCl3⁺ is a mixture of spins (⟨S²⟩ is 2.20, against 2.00 for a pure triplet), which makes B2GP-PLYP-D3(BJ) less sure.", "In ωB97M-V, CrCl3⁺ at the neutral's structure is a mixture of spins (⟨S²⟩ is 2.18, against 2.00 for a pure triplet), and no energy is corrected for that."]}, "run_times": ["ωB97X-D3(BJ) relaxations of a neutral species, with its vibrations, and its single points in four functionals and with spin–orbit coupling, and its ions at that structure, its Hartree–Fock orbitals and its dipole in small fields, in PySCF, 3 runs (1 to 4 atoms): 20 to 632 s each on 4 vCPUs (AMD EPYC).", "CCSD(T) in a quadruple-zeta basis, in PySCF, 6 runs (4 atoms): 724 to 1,004 s each on 16 vCPUs (AMD EPYC, Intel Xeon).", "search over the ions' shapes, conformers and spins, with the learned potential OrbMol-v2, 2 runs (3 to 4 atoms): 20 to 27 s each on 4 vCPUs (AMD EPYC).", "ωB97X-D3(BJ) relaxations of a cation, with its vibrations, and its single points in four functionals and with spin–orbit coupling, in PySCF, 3 runs (1 to 4 atoms): 14 to 927 s each on 4 vCPUs (AMD EPYC, Intel Xeon).", "ωB97X-D3(BJ) relaxations of an anion, with its vibrations, and its single points in four functionals and with spin–orbit coupling, in PySCF, 3 runs (1 to 4 atoms): 13 to 515 s each on 4 vCPUs (AMD EPYC, Intel Xeon).", "CCSD(T) in a quadruple-zeta basis, in PySCF, 6 runs (3 atoms): 242 to 358 s each on 8 vCPUs (AMD EPYC).", "CCSD(T) in a quadruple-zeta basis, in PySCF, 3 runs (1 atoms): 6 to 10 s each on 4 vCPUs (AMD EPYC)."]}